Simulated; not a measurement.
{"formula": "SrMg2Bi2", "space_group": "P-3m1", "property": "point defect", "of": {"defect": "interstitial Bi"}, "method": {"name": "HSE06 supercell at one k-point, with the atoms held where r²SCAN+rVV10 left them after a search in PBEsol, and corrected for its size", "program": "VASP 6.6.1, with our DFT code for the band gap and the permittivities, and pydefect 0.10.1 for the correction"}, "notes": ["Charges from +3 to −3 were calculated, in a supercell of 50 atoms whose images lie 11.5 Å apart. There, at one mean-value k-point, away from Γ, VASP relaxed 26 defect structures with PBEsol, and then, with r²SCAN+rVV10, the best at each charge that the defect held. A relaxation stops, often at its first step in the second functional, once it is predicted to gain under 4 meV more in the first or 8 meV in the second, and that gain is counted. One that runs out of steps may have up to 50 meV left. The size correction (after Kumagai and Oba) uses a static permittivity of 15.0 to 16.3 by axis.", "Each charge's spin was chosen at a k-point that splits degenerate levels, and in PBEsol unless another came close there, so a higher one may be the true one. Only its likeliest places were calculated, so a lower one may have been missed. Only the nearest neighbours are listed, so longer bonds may be left out.", "The remaining notes are on the crystal's structure and ground state.", "The ground state's two gaps alone don't show whether spin–orbit coupling has inverted the bands.", "Without spin–orbit coupling, the gap in r²SCAN+rVV10 of a compound of Pb, Bi or Po can be far wider than the real one, as it is in PbTe and Bi₂Te₃.", "With spin–orbit coupling a gap in r²SCAN+rVV10 is usually too narrow, unless the bands are inverted, so it needn't be nearer the real one than the gap without."], "caution": "Some of these results are doubtful; see the notes after them.", "values": {"host_band_gap_eV": 1.13, "stable_charges": [3, 2, 1, -1], "further_charges_may_be_stable": true, "transition_levels": [{"charges": "+3/+2", "above_valence_band_eV": 0.22, "below_conduction_band_eV": 0.91}, {"charges": "+2/+1", "above_valence_band_eV": 0.34, "below_conduction_band_eV": 0.78}, {"charges": "+1/-1", "above_valence_band_eV": 0.74, "below_conduction_band_eV": 0.39}]}, "structure": {"cell": {"a": 4.798, "c": 7.936}, "sites": [["Sr", "1a", 0, 0, 0], ["Mg", "2d", "1/3", "2/3", 0.3742], ["Bi", "2d", "1/3", "2/3", 0.7467]], "relaxed_in": "r²SCAN+rVV10", "starting_structure": "a calculated one from the Materials Project"}, "ground_state": {"method": "r²SCAN+rVV10", "program": "our DFT code", "energy_above_hull_meV_per_atom": 0, "magnetic_order": "none"}, "notes_on_the_results": {"notes": ["VASP then ran HSE06 on seven of the defect's structures and on the perfect cell, with the atoms held. Those are the states that were stable in r²SCAN or might become so, and the hybrid hasn't tested any other charge. The valence-band top is the perfect cell's highest level, moved by r²SCAN's step from its k-point to the true top, and the gap of 1.1 eV is HSE06's by our DFT code. These values leave out spin–orbit coupling, which narrows the ground state's gap by 0.57 eV.", "As the Fermi level rises through the gap, the defect's charge goes from +3 to +2, then +1, then −1. (+3/+2) lies 0.22 eV above the valence-band top and 0.91 eV below the conduction-band bottom. (+2/+1) lies 0.34 eV above the valence-band top and 0.78 eV below the conduction-band bottom. (+1/−1) lies 0.74 eV above the valence-band top and 0.39 eV below the conduction-band bottom. It takes more than one electron at once, but there the charge 0 lies 0.03 eV higher, so near that a negative U isn't shown.", "Counting from the valence-band top, the study from r²SCAN+rVV10's energies, in the same gap, has (+3/+2) at 0.20 eV; (+2/+1) at 0.39 eV; (+1/0) at 0.52 eV; (0/−1) unsettled at 0.94 eV. That study's energy at a charge of 0 isn't plain r²SCAN's, whose self-interaction tends to spread a carrier. The trapped electron's energy is taken from its orbital, as calculated in the same structure without that carrier. Not all of that study's levels are settled.", "At a charge of −1, it has 3 Mg at 2.71 to 2.99 Å, 1 Bi at 2.96 Å and 2 Sr at 3.10 to 3.50 Å, and one Bi atom has moved 1.6 Å away from it. At a charge of +1, it has 6 Mg at 3.07 to 3.14 Å, 6 Bi at 3.33 to 3.74 Å and 2 Sr at 3.93 Å. At a charge of +2, with one unpaired electron and 82% of the atoms' spin on three Bi, it has 6 Mg at 3.14 to 3.17 Å, 6 Bi at 3.32 to 3.56 Å and 2 Sr at 3.95 Å. At a charge of +3, it has 6 Mg at 3.19 Å, 6 Bi at 3.35 to 3.39 Å and 2 Sr at 4.03 Å.", "With self-interaction taken out, the study in r²SCAN traps an electron 0.60 eV from the conduction-band bottom, at a charge of 0. Methods can differ by half an eV or more on such a carrier, even on one structure.", "That near the valence-band top, and at so high a charge, (+3/+2) may not lie in the gap at all, given the error of the correction for the cell's size. The search stops at a charge of +3, though the defect has more electrons to lose. So a level may be missing where the Fermi level is low. Not every starting structure settled in the search for a distortion that traps an electron at a charge of +1, so a lower state at a charge of 0 may have been missed.", "In r²SCAN another spin lay about as low at a charge of +1. The hybrid wasn't run with that spin, so such a charge may be more stable than it seems here.", "The charge +2 is stable by only 0.06 eV, which is within this method's error, so it may not be stable at all."], "on_the_method": {"known_error": "This sort of defect wasn't checked systematically, but donors' levels deeper than 0.1 eV were 0.3 eV from measured ones on average, and anion vacancies' 0.5 eV."}}, "run_times": {"this_property": ["Our DFT code, r²SCAN single point, 2 runs (5 atoms): 4 s (75 k-points) and 8 s (288 k-points) on 4 vCPUs (AMD EPYC).", "Our DFT code, r²SCAN single point with band energies, 2 runs (5 atoms, 75 k-points): 6 s (bands at 19 k-points) and 8 s (bands at 68 k-points) on 4 vCPUs (AMD EPYC).", "Our DFT code, HSE06 single point with band energies (5 atoms, 144 k-points, bands at 1 k-point): 36 s on 16 vCPUs (AMD EPYC).", "Our DFT code, r²SCAN single point with band energies (5 atoms, 144 k-points, bands at 4 k-points): 7 s on 4 vCPUs (AMD EPYC).", "Our DFT code, r²SCAN DFPT Γ-point phonons, permittivity and Born charges with their ground state (5 atoms, 196 k-points, 847-point k-mesh for the density and further k-points of its own for the field's response): 48 s on 16 vCPUs (AMD EPYC).", "pydefect, finite-size charge corrections, 44 runs: 2 to 4 s each on 4 vCPUs (AMD EPYC), summing to 98 s.", "Its runs, timed or not, include those on the perfect crystal, and the semilocal search for the defect's structures."]}}